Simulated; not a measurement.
{"formula": "WMoTe2Se2", "space_group": "P3m1", "property": "lattice thermal conductivity", "of": {"temperature_K": 600}, "method": {"name": "the phonons' Boltzmann equation with three-phonon, four-phonon and isotope scattering, and wave-like tunnelling between branches, on forces from r²SCAN+rVV10", "program": "The DFT code, phono3py 4.13 and FourPhonon 1.3, with our own scripts for the force constants", "known_error": "In our test of r²SCAN+rVV10 near 300 K on 14 crystals of layers or chains, and none of molecules, it was typically a factor of 1.4 from the measured value, and mostly too high."}, "notes": ["W and Mo are ordered here on sites with like surroundings, over which a real sample may mix them at random. The conductivity is the ordered model's. Scattering by disorder is left out, so the disordered alloy's may be several times lower, above all where it mixes unlike masses.", "The conductivity is a mean over directions, for the perfect lattice as it is at 0 K, whether or not that survives to this temperature.", "The force constants were fitted to the forces in 186 randomly displaced supercells, with Born charges found by perturbation theory with r²SCAN.", "Across weak bonds the value is the least sure: in three layered crystals, other random supercells moved it by 11 to 24%, and the ratio of the best direction to the worst by up to 37%.", "The strongest bonds set the cubic forces' share, which says little of a loosely held atom.", "The carriers' medians are weighted by the heat that each mode carries, and that of the free path needn't be the product of the other two. These medians follow whichever modes still carry the heat, so more scattering can raise them.", "The carriers' speed along a direction is only its part that way, and the figures that name no direction are of the mean.", "Branches are counted from the lowest at each wavevector.", "The phonons' mesh has 2,205 wavevectors, and a listed mode's share of the heat is that of all its equivalent wavevectors together. The modes nearest Γ also stand for the longer waves that the mesh misses, so their shares, and those of the lowest frequencies, depend on the mesh.", "The grains' walls are taken to scatter every phonon. The values by axis within one grain include tunnelling.", "An element's sites are numbered in the order in which the structure lists them.", "Wavevectors q are in the reciprocal axes of the conventional cell.", "The values leave out spin–orbit coupling.", "The remaining notes are on the crystal's structure and ground state.", "Without spin–orbit coupling, a narrow gap in r²SCAN+rVV10 of a compound of Sb, Te, Hg or Tl can be too wide as well as too narrow."], "caution": "The crystal's structure or ground state is in some doubt; see the notes after the results.", "structure": {"cell": {"a": 3.419, "c": 13.681}, "sites": [["W", "1a", 0, 0, 0], ["Mo", "1b", "1/3", "2/3", 0.4687], ["Te", "1a", 0, 0, 0.6041], ["Te", "1b", "1/3", "2/3", 0.8643], ["Se", "1a", 0, 0, 0.3513], ["Se", "1b", "1/3", "2/3", 0.1178]], "relaxed_in": "r²SCAN+rVV10", "starting_structure": "a calculated one from the Alexandria database"}, "values": {"conductivity_W_per_m_K": 11, "conductivity_by_axis_W_per_m_K": {"a": 16, "b": 16, "c": 0.8}, "isotopically_pure_conductivity_W_per_m_K": 11, "conductivity_in_100_nm_grains_W_per_m_K": 6.4, "conductivity_by_axis_within_one_100_nm_grain_W_per_m_K": {"a": 9.5, "b": 9.5, "c": 0.31}, "frequency_below_which_heat_is_carried_in_100_nm_grains_cm-1": {"50%": 65, "90%": 112}, "percent_of_heat_by_the_lowest_three_branches_in_100_nm_grains": 47, "lattice_thermal_diffusivity_mm2_per_s": 6.1, "isochoric_heat_capacity_MJ_per_m3_K": 1.77, "heat_carriers": {"median_free_path_nm": 58, "median_speed_km_per_s": 2.3, "median_lifetime_ps": 19, "percent_of_heat_capacity_that_carries_half_the_heat": 2.8}, "heat_carriers_along_the_best_direction": {"median_speed_km_per_s": 2.1, "median_lifetime_ps": 19, "percent_of_heat_capacity_that_carries_half_the_heat": 1.9}, "heat_carriers_along_the_worst_direction": {"median_speed_km_per_s": 1.3, "median_lifetime_ps": 88, "percent_of_heat_capacity_that_carries_half_the_heat": 0.05}, "frequency_below_which_heat_is_carried_cm-1": {"50%": 55, "90%": 102}, "percent_of_heat_by_frequency_cm-1": {"0 to 20": 7, "20 to 40": 21, "40 to 60": 28, "60 to 80": 19, "80 to 100": 14, "100 to 120": 6, "120 to 140": 1, "over 140": 4}, "percent_of_heat_by_branch": {"1": 14, "2": 15, "3": 20, "4": 13, "5": 19, "6": 14, "7 to 18": 4}, "modes_that_carry_the_most_heat": [{"branch": 3, "at": "q = (1/21, 0, 0)", "equivalent_wavevectors": 6, "frequency_cm-1": 24, "speed_km_per_s": 4.3, "lifetime_ps": 84, "percent_of_heat": 2.6}, {"branch": 3, "at": "q = (1/21, 0, 1/5)", "equivalent_wavevectors": 6, "frequency_cm-1": 25, "speed_km_per_s": 4.1, "lifetime_ps": 68, "percent_of_heat": 1.6}, {"branch": 3, "at": "q = (0, 1/21, 1/5)", "equivalent_wavevectors": 6, "frequency_cm-1": 25, "speed_km_per_s": 4.1, "lifetime_ps": 63, "percent_of_heat": 1.4}, {"branch": 5, "at": "q = (1/21, 1/21, 1/5)", "equivalent_wavevectors": 12, "frequency_cm-1": 41, "speed_km_per_s": 3.8, "lifetime_ps": 44, "percent_of_heat": 1.4}, {"branch": 2, "at": "q = (1/21, 0, 0)", "equivalent_wavevectors": 6, "frequency_cm-1": 15, "speed_km_per_s": 2.7, "lifetime_ps": 110, "percent_of_heat": 1.3}, {"branch": 5, "at": "q = (1/21, 1/21, 2/5)", "equivalent_wavevectors": 12, "frequency_cm-1": 42, "speed_km_per_s": 3.5, "lifetime_ps": 40, "percent_of_heat": 1.0}, {"branch": 5, "at": "q = (1/21, 1/21, 0)", "equivalent_wavevectors": 6, "frequency_cm-1": 40, "speed_km_per_s": 3.9, "lifetime_ps": 43, "percent_of_heat": 0.8}, {"branch": 6, "at": "q = (1/21, 1/21, 2/5)", "equivalent_wavevectors": 12, "frequency_cm-1": 46, "speed_km_per_s": 3.9, "lifetime_ps": 26, "percent_of_heat": 0.8}], "heat_capacity_weighted_anharmonic_linewidth_percent_of_frequency": 0.71, "cubic_forces_at_classical_thermal_displacements_percent_of_harmonic": 19, "four_phonon_percent_of_heat_carrying_phonons_scattering": 5, "tunnelling_percent_of_conductivity": 0}, "ground_state": {"method": "r²SCAN+rVV10", "program": "dft", "energy_above_hull_meV_per_atom": 52, "magnetic_order": "none"}, "notes_on_the_results": {"notes": ["The conductivity would be 8% higher without four-phonon scattering, and 14% lower in the relaxation-time approximation.", "Our own correction for the longest sound waves, which phono3py's mesh samples poorly, gives 5% of the conductivity.", "By the fitted force constants, the lowest optical mode at Γ is 23 cm⁻¹, moving the atoms mostly perpendicular to c, with 38% of its kinetic energy on Te (24% on Te1 and 14% on Te2), 23% on Se (15% on Se1), 21% on W and 18% on Mo; and the lowest mode of the waves that double the cell, at A, is 14 cm⁻¹, moving the atoms mostly perpendicular to c, with 38% of its kinetic energy on W, 35% on Te (27% on Te2) and 21% on Se (16% on Se2). Under 40 cm⁻¹ the fit can be off by tens of cm⁻¹, and can hide a weak instability. A mode can be low because its atoms are heavy, so these shares needn't show which atom is held most loosely.", "A separate calculation of its harmonic spectrum, by frozen waves, found no imaginary mode at its own wavevectors.", "The remaining notes are on the crystal's structure and ground state.", "Another structure of this formula, one from the Materials Project in space group P-3m1, lies 18 meV per atom below the crystal."]}, "run_times": {"this_property": ["Drawing of randomly displaced supercells: 1 s on 4 vCPUs (AMD EPYC).", "r²SCAN+rVV10 single point, 142 runs: from 6 s (30 atoms, 12 k-points) to 44 s (24 atoms, 20 k-points) on 16 vCPUs, summing to 36 min.", "r²SCAN+rVV10 single point, 48 runs (18 atoms): from 15 s (18 k-points) to 43 s (20 k-points) on 4 vCPUs (Intel Xeon), summing to 23 min.", "r²SCAN DFPT permittivity and Born charges with their ground state (6 atoms, 225 k-points, further k-points of its own for the field's response): 26 s on 16 vCPUs (Intel Xeon).", "phono3py and FourPhonon, phonon Boltzmann transport with three-phonon scattering and randomly sampled four-phonon processes, after a fit of force constants to given forces (6 atoms, 2,205 three-phonon q-points): 4.3 min on 16 vCPUs (AMD EPYC).", "Together these used 13 vCPU-hours."]}}